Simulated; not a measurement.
{"formula": "CsSbS2", "space_group": "P2_1/c", "property": "relaxed structure and ground state", "method": {"name": "LAK", "program": "VASP 6.6.1", "in_general": "The crystal is relaxed with density functional theory in VASP, a plane-wave PAW code, using LAK, a meta-GGA functional, with spin. DFT starts from a learned potential's guess (PET-MAD or PET-OMat) where that lies near the starting structure, and from the starting structure too where the guess goes far. A few collinear magnetic orders are tried wherever a moment survives, and the relaxation keeps the starting symmetry unless such an order lowers it. All this is at 0 K, for perfectly ordered crystals, without zero-point energy, spin–orbit coupling, a Hubbard U or long-range dispersion forces. VASP gives the energies, forces and stresses, and our own optimiser moves the atoms and the cell, with the stress corrected for the finite cutoff."}, "structure": {"cell": {"a": 8.173, "b": 9.846, "c": 7.084, "beta": 97.39}, "sites": [["Cs", "4e", 0.1433, 0.0791, 0.2731], ["Sb", "4e", 0.3848, 0.6506, 0.3092], ["S", "4e", 0.1987, 0.7507, 0.5281], ["S", "4e", 0.2816, 0.0742, 0.7918]], "relaxed_in": "LAK", "starting_structure": "a measured one from the Crystallography Open Database", "before_relaxation": {"space_group": "P2_1/c", "cell": {"a": 7.715, "b": 9.784, "c": 7.059, "beta": 101.44}, "sites": [["Cs", "4e", 0.1556, 0.0738, 0.2877], ["Sb", "4e", 0.3987, 0.6651, 0.3505], ["S", "4e", 0.1885, 0.7451, 0.5447], ["S", "4e", 0.3118, 0.0662, 0.8022]]}}, "values": {"volume_Å3_per_atom": 35.33, "density_g_per_cm3": 3.75, "formation_energy_eV_per_atom": -0.904, "band_gap_eV": 2.26, "least_direct_gap_eV": 2.37, "magnetic_order": "none"}, "measured": ["Measured at an unlisted temperature: a = 7.715 Å, b = 9.784 Å, c = 7.059 Å and β = 101.44° (Doklady Akademii Nauk SSSR 251, 603, 1980; COD 1530125). The relaxed volume is 8.2% larger. In the measured cell, the relaxed fractional coordinates put the farthest atom 0.32 Å from its measured place."], "notes_on_the_results": {"notes": ["Relaxed CsSbS₂: space group P2_1/c, 16 atoms in the primitive cell, 35.33 Å³ per atom, 3.75 g/cm³", "Neighbours: Cs has 8 S at 3.59 to 3.76 Å. Sb has 3 S (1 at 2.37, 1 at 2.51 and 1 at 2.54 Å) [SbS₃ trigonal pyramid]. S1 has 2 Sb at 2.51 and 2.54 Å (107° apart) and 4 Cs (1 at 3.69, 2 at 3.70 and 1 at 3.74 Å). S2 has 1 Sb at 2.37 Å and 4 Cs at 3.59 to 3.76 Å.", "The strongest bonds, judged by their lengths, form a three-dimensional network only if contacts that aren't among the neighbours above are counted too, of which the shortest is Cs–Sb at 4.04 Å.", "Formation energy: −0.904 eV per atom, from bcc Cs (space group Im-3m), rhombohedral Sb (space group R-3m) and orthorhombic S₈ (space group Fddd).", "Magnetism: no moments survive from a start with parallel spins.", "Band gap (LAK): 2.26 eV, indirect, from a point near k = (0.53, 0, −0.24) to a point near k = (0.29, 0, −0.01). At their nearest, the two edges' k-points lie 0.26 Å⁻¹ apart. The least direct gap is 2.37 eV, at the zone-boundary point k = (0.5, 0, 0). Here k is in the reciprocal axes of the conventional cell."]}, "run_times": {"this_calculation": ["VASP, LAK single point (16 atoms, 12 k-points, spin-polarised, light settings): 8.2 min on 4 vCPUs (AMD EPYC).", "The learned potential PET-OMat, finite-difference Hessian to precondition DFT's relaxation, 3 runs (16 atoms): 9 to 10 s each on 4 vCPUs (AMD EPYC), summing to 29 s.", "VASP, LAK relaxation, 3 runs (16 atoms): from 10 min (36 k-points, 3 steps) to 25 min (12 k-points, 11 steps) on 16 vCPUs, summing to 54 min.", "VASP, LAK single point with band energies (16 atoms, 20 k-points, bands at 132 k-points): 21 min on 16 vCPUs (AMD EPYC).", "Together these used 21 vCPU-hours."]}}